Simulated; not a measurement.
{"formula": "MnRhAs2", "space_group": "Pmc2_1", "property": "surface energy and work function", "of": {"face": "(0 1 1)", "terminations": ["As, with MnRhAs at 0.73 Å beneath it as cut", "As, with MnRhAs at 0.71 Å beneath it as cut"]}, "method": {"name": "r²SCAN on a slab", "program": "dft", "known_error": "In our r²SCAN tests on four faces of Fe and Ni, work functions were 0.25 to 1.0 eV too low, and Fe's mean surface energy matched measurement; other magnets' are untested."}, "notes": ["The slab was started in the crystal's magnetic order, and no other was tried at the face.", "The surface stress is rough: in our test on one face of a metal, it went from 0.8 to 1.9 N/m with the mesh and the thickness.", "The moments are sizes, for each element's outermost atoms, however deep those lie. Each is within a sphere whose radius is about 0.4 of its atom's shortest bond, so a change in that bond at the face changes the value by that alone.", "The cut breaks 9.9 Mn–As (2.53 to 2.61 Å), 9.9 Rh–As (2.54 to 2.61 Å), 3.3 Mn–Mn (2.88 Å) and 3.3 Rh–Rh (2.89 Å) bonds per nm², for the two new faces together.", "The slab's two sides differ, so its energy and stress are their means, and any pair of numbers is in the order of the terminations.", "The slab is bare and stoichiometric. A learned potential (PET-OMat) chose its cut and starting positions, from which r²SCAN relaxed it, with its middle held. A reconstruction may have been missed, and no other thickness was tried.", "The remaining notes are on the crystal's structure and ground state.", "r²SCAN can give a metal moments that are too large, or that the real one lacks, and can choose the wrong order."], "structure": {"cell": {"a": 3.623, "b": 6.198, "c": 5.664}, "sites": [["Mn", "2a", 0, 0.0422, 0], ["Rh", "2b", 0.5, 0.4526, 0.0107], ["As", "2a", 0, 0.3363, 0.2992], ["As", "2b", 0.5, 0.1674, 0.7104]], "relaxed_in": "r²SCAN", "starting_structure": "a calculated one from the Open Quantum Materials Database", "slab": {"atoms": 48, "thickness_A": 12.5, "surface_cell": {"a": 3.62, "b": 16.79, "gamma": 90.0}}}, "values": {"mean_surface_energy_J_per_m2": 0.82, "work_function_eV": [4.89, 4.96], "mean_tensile_surface_stress_averaged_over_directions_N_per_m": 2.3, "outer_atoms_move_out_from_slab_middle_A": [{"As": -0.02}, {"As": -0.02}], "moment_within_spheres_of_topmost_atoms_μB": [{"Mn": 3.94}, {"Mn": 3.83}], "their_moment_within_spheres_in_the_crystal_μB": [{"Mn": 3.35}, {"Mn": 3.35}]}, "ground_state": {"method": "r²SCAN", "program": "dft", "energy_above_hull_meV_per_atom": 74, "magnetic_order": "antiferromagnetic"}, "run_times": {"this_property": ["The learned potential PET-OMat, first guess at the structure, which DFT may not use (16 atoms): 8 s on 4 vCPUs (AMD EPYC).", "The learned potential PET-OMat, screening and relaxations of candidate slabs, 3 runs (at most 96 atoms): from 42 s (1 face) to 3.6 min (13 faces) on 16 vCPUs (AMD EPYC), summing to 5.2 min.", "r²SCAN relaxation in a fixed cell, 4 runs (spin-polarised, cell with vacuum): from 79 s (32 atoms, 30 k-points, 5 steps) to 4.5 min (48 atoms, 30 k-points, 5 steps) on 16 vCPUs (Intel Xeon), summing to 11 min.", "r²SCAN single point, 7 runs (spin-polarised): from 69 s (16 atoms, 900 k-points) to 3.7 min (48 atoms, 60 k-points, cell with vacuum) on 16 vCPUs, summing to 16 min.", "Together these used 8.6 vCPU-hours.", "These runs were for 4 cuts of its faces together."]}}